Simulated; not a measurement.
{"formula": "CdSbP", "space_group": "C2", "property": "Bader charges", "method": {"name": "r²SCAN+rVV10, with Bader's analysis of the density", "program": "our DFT code", "known_error": "In our tests on over 100 crystals, our DFT code's and VASP's mean charges of an element differed by 0.01 e in the median, and by about 0.3 e at most, in perchlorates, where our DFT code's match a calculation with all the electrons."}, "notes": ["A Bader charge is not an oxidation state: in a salt it's usually smaller, and in an alloy it also counts how the atoms share the space.", "Our own script averages the atoms' charges, and gives any maximum of the density on a bond between two like atoms of a non-metal or metalloid to those atoms.", "The values leave out spin–orbit coupling."], "caution": "The crystal's structure or ground state is in some doubt; see the notes after the results.", "values": {"mean_charges_e": {"Cd": 0.53, "Sb": 0.0, "P": -0.53}, "mean_basin_volumes_Å3": {"Cd": 22.9, "Sb": 31.6, "P": 24.2}}, "structure": {"cell": {"a": 4.75, "b": 11.494, "c": 6.212, "beta": 111.72}, "sites": [["Cd", "2a", 0, 0, 0], ["Cd", "2b", 0, 0.3053, 0.5], ["Sb", "4c", 0.0273, 0.6653, 0.7815], ["P", "4c", 0.1934, 0.358, 0.1681]], "relaxed_in": "r²SCAN+rVV10", "starting_structure": "a calculated one from the Alexandria database"}, "ground_state": {"method": "r²SCAN+rVV10", "program": "our DFT code", "energy_above_hull_meV_per_atom": 64, "magnetic_order": "none"}, "notes_on_the_results": {"notes": ["The remaining notes are on the crystal's structure and ground state.", "In r²SCAN+rVV10, a gap as narrow as this crystal's is often half the real one, or less."]}, "run_times": {"this_property": ["Our DFT code, r²SCAN+rVV10 single point with Bader charges (6 atoms, 240 k-points): 31 s on 4 vCPUs (AMD EPYC)."]}}